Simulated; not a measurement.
{"formula": "K4GeO4", "space_group": "P-1", "property": "surface energy and band edges", "of": {"face": "(2 1 3)", "termination": "KO (out of KO3), with 2 O (out of KO3) at 1.27 Å and 2 K at 1.60 Å beneath it as cut"}, "method": {"name": "r²SCAN on a slab", "program": "dft"}, "notes": ["The cut isn't flat, but goes round some atoms.", "The cut breaks 20.3 K–O (2.58 to 2.94 Å) bonds per nm², for the two new faces together.", "The slab is bare and stoichiometric. A learned potential (PET-OMat) chose its cut and starting positions, from which r²SCAN relaxed it, with its middle held.", "The remaining notes are on the crystal's structure and ground state.", "The gap in r²SCAN is typically 20 to 30% too narrow, by our tests."], "caution": "Some of these results are doubtful; see the notes after them.", "values": {"surface_energy_J_per_m2": null, "ionisation_energy_eV": null, "electron_affinity_eV": null}, "structure": {"cell": {"a": 6.319, "b": 6.419, "c": 9.308, "alpha": 72.42, "beta": 80.19, "gamma": 66.5}, "sites": [["K", "2i", 0.2175, 0.4641, 0.1254], ["K", "2i", 0.2466, 0.2701, 0.5367], ["K", "2i", 0.2504, 0.9177, 0.3474], ["K", "2i", 0.2803, 0.0023, 0.9428], ["Ge", "2i", 0.2626, 0.6579, 0.7487], ["O", "2i", 0.0435, 0.7926, 0.8767], ["O", "2i", 0.1105, 0.6693, 0.6015], ["O", "2i", 0.4337, 0.3634, 0.8398], ["O", "2i", 0.4415, 0.8268, 0.6849]], "relaxed_in": "r²SCAN", "starting_structure": "a measured one from the Crystallography Open Database", "slab": {"atoms": 144, "thickness_A": 19.1, "surface_cell": {"a": 11.83, "b": 12.0, "gamma": 103.3}}}, "ground_state": {"method": "r²SCAN", "program": "dft", "energy_above_hull_meV_per_atom": 0, "magnetic_order": "none"}, "notes_on_the_results": {"notes": ["More than 3.5 Å below the face, neighbouring atoms move 0.8 Å against each other as the slab relaxes, so it may no longer be a piece of this crystal. So its figures are unreliable, and none is given as a value."], "on_the_method": {"known_error": "None applies, since it gives no value."}}, "run_times": {"this_property": ["The learned potential PET-OMat, first guess at the structure, which DFT may not use (18 atoms): 12 s on 4 vCPUs (AMD EPYC).", "The learned potential PET-OMat, screening and relaxations of candidate slabs, 4 runs: from 2.9 min (at most 128 atoms, 1 face) to 29 min (at most 128 atoms, 20 faces) on 16 vCPUs (AMD EPYC), summing to 40 min.", "r²SCAN relaxation in a fixed cell, 6 runs (cell with vacuum): from 48 s (54 atoms, 6 k-points, 8 steps) to 3.4 min (144 atoms, 4 k-points, 8 steps) on 16 vCPUs, summing to 15 min.", "r²SCAN single point, 7 runs (cell with vacuum): from 26 s (54 atoms, 4 k-points) to 2.3 min (144 atoms, 4 k-points) on 16 vCPUs (Intel Xeon), summing to 9.0 min.", "r²SCAN single point, 3 runs (18 atoms): from 22 s (40 k-points) to 36 s (44 k-points) on 4 vCPUs (Intel Xeon), summing to 93 s.", "r²SCAN single point with band energies, 3 runs (cell with vacuum): from 1.9 min (90 atoms, 8 k-points, bands at 17 k-points) to 5.9 min (144 atoms, 4 k-points, bands at 14 k-points) on 16 vCPUs (Intel Xeon), summing to 12 min.", "r²SCAN single point with band energies, 2 runs (18 atoms, bands at 1 k-point): 15 s (18 k-points) and 18 s (24 k-points) on 4 vCPUs (Intel Xeon).", "HSE06 single point with band energies (18 atoms, 18 k-points, bands at 1 k-point): 18 s on 16 vCPUs (Intel Xeon).", "HSE06 single point (54 atoms, 4 k-points, cell with vacuum): 1.7 min on 16 vCPUs (Intel Xeon).", "Together these used 21 vCPU-hours.", "These runs were for 3 cuts of its faces together."]}}